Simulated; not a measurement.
{"formula": "K2PdBr5", "space_group": "I4mm", "property": "relaxed structure and formation energy", "method": {"name": "r²SCAN+rVV10", "program": "dft"}, "notes": ["A learned potential took the relaxation's first steps, and DFT finished it. No distortion of lower symmetry was looked for, except any that an order of spins or orbitals brings, so the crystal may be unstable against one.", "The hull is built from a list of measured and predicted phases of these elements, in the same method. Most of those were relaxed by a learned potential and then loosely by DFT, which in a few left the potential's cell as it was.", "In our tests the cohesive energies of 22 transition metals missed by 0.4 eV per atom on average, and a compound carries its elements' errors in proportion.", "A label such as Br1 counts that element's sites, in the structure's order.", "The formation energy is relative to bcc K, fcc Pd (ferromagnetic in r²SCAN+rVV10, unlike the real metal; the moments lower that metal by about 10 meV per Pd atom) and solid Br₂.", "Our list of phases has no other structure of this formula, so none was compared.", "Its gap is called direct or indirect in the zone of the magnetic cell, which is twice as large as the crystal's primitive cell and folds its bands.", "Without a U, the gap in r²SCAN+rVV10 of a compound with moments on an open d shell can be several times too narrow.", "r²SCAN+rVV10 can choose the wrong magnetic order, or give one to a crystal that really has none."], "structure": {"cell": {"a": 7.562, "c": 8.998}, "sites": [["K", "4b", 0, 0.5, 0], ["Pd", "2a", 0, 0, 0.2324], ["Br", "2a", 0, 0, 0.9492], ["Br", "8c", 0.2302, 0.2302, 0.2533]], "relaxed_in": "r²SCAN+rVV10", "before_relaxation": {"source": "a calculated one from the Alexandria database", "space_group": "I4mm", "cell": {"a": 7.702, "c": 9.317}, "sites": [["K", "4b", 0, 0.5, 0], ["Pd", "2a", 0, 0, 0.2319], ["Br", "2a", 0, 0, 0.954], ["Br", "8c", 0.2284, 0.2284, 0.2547]]}}, "values": {"formation_energy_eV_per_atom": -1.138, "energy_above_hull_meV_per_atom": 66, "cohesive_energy_eV_per_atom": 2.85, "band_gap_eV": 0.19, "gap_is_direct": false, "least_direct_gap_eV": 0.64, "density_g_per_cm3": 3.77, "volume_Å3_per_atom": 32.16, "magnetic_order": "antiferromagnetic", "kind_of_order_is_decided_in_this_method": true, "net_moment_μB_per_formula_unit": 0.0, "dimensions_of_bonding": 3, "is_polar": true, "nearest_neighbours_Å": {"Pd–Br": 2.47, "K–Br": 3.48}, "neighbours": {"K": "10 Br (4 at 3.48, 4 at 3.52 and 2 at 3.81 Å)", "Pd": "5 Br (4 at 2.47 and 1 at 2.55 Å) [PdBr₅ square pyramid]", "Br1": "1 Pd at 2.55 Å and 4 K at 3.81 Å", "Br2": "1 Pd at 2.47 Å and 4 K (2 at 3.48 and 2 at 3.52 Å)"}, "lowest_mixture_of_other_formulas": [{"formula": "K4Pd3Br12", "space_group": "P4/m", "share_of_atoms": 0.594, "formation_energy_eV_per_atom": -1.085, "structure_is_from": "our own calculations"}, {"formula": "K2PdBr6", "space_group": "P4/mnc", "share_of_atoms": 0.281, "formation_energy_eV_per_atom": -1.112, "structure_is_by_analogy": true}, {"formula": "KBr", "space_group": "Fm-3m", "share_of_atoms": 0.125, "formation_energy_eV_per_atom": -1.979, "structure_is_from": "the Materials Project"}], "energy_above_that_mixture_meV_per_atom": 66}, "notes_on_the_results": {"on_the_method": {"known_error": "On compounds with a large volume per atom in our tests, it missed measured formation enthalpies by 0.06 eV per atom and volumes by 1.7% on average. Its competing phases and elements may have used any of our builds. Put on one zero, their energies agreed within 0.13 meV per atom in nine of ten, but about one magnetic run in fifty ended in another state."}}, "run_times": {"relaxation_and_ground_state": ["The learned potential PET-MAD, first guess at the structure, which DFT may not use (8 atoms): 11 s on 4 vCPUs (Intel Xeon).", "r²SCAN+rVV10 single point, 5 runs (8 atoms): from 9 s (5×5×5 k-mesh, light settings) to 15 s (128 k-points, spin-polarised, light settings) on 4 vCPUs (Intel Xeon), summing to 65 s.", "r²SCAN+rVV10 single point, 5 runs (spin-polarised): from 7 s (16 atoms, 54 k-points, light settings) to 23 s (16 atoms, 192 k-points) on 16 vCPUs (Intel Xeon), summing to 64 s.", "r²SCAN+rVV10 relaxation, 2 runs (8 atoms, spin-polarised): 12 s (4×4×4 k-mesh, 6 steps) and 15 s (192 k-points, 2 steps) on 16 vCPUs (Intel Xeon).", "r²SCAN+rVV10 single point with band energies, 3 runs (16 atoms, 192 k-points, spin-polarised): from 20 s (bands at 13 k-points) to 46 s (bands at 47 k-points) on 16 vCPUs (Intel Xeon), summing to 1.7 min.", "Together these used 56 vCPU-minutes."]}}